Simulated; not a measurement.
{"material": "amorphous SiO₂/largely crystalline HfO₂ with an oxide layer of 50% Ba and 50% Mg, at 10.9×10¹⁴ cations/cm²", "family": "thinner and thicker dipole layers between amorphous silica and largely crystalline hafnia", "design": {"dopant": "Ba", "codopant": "Mg", "share": 50, "cations": 12}, "added_cations_1e14_per_cm2": {"Ba": 5.44, "Mg": 5.44}, "method": "Learned potentials made this structure. NEP89 quenched the two films, and PET-MAD relaxed them, and then, with every mass set to 25 u, melted the middle of the stack at 5000 K, held it at 3200 K for 4.5 ps, cooled it to 1400 K in 9 ps and then to 100 K, and relaxed it. r²SCAN at 500 eV (PAW, Γ point, dipole correction) then relaxed it for up to 12 steps, towards 0.12 eV/Å. Atoms tagged 0 stayed where the potentials put them, and those tagged 2 moved as one body. The undoped stacks' and crystalline oxides' values were calculated beforehand in the DFT code, with the same PAW files. A threshold shift is the vacuum step of a blank, which is the same stack with a layer of HfO₂, less this stack's. The blank's layer has as many cations as this one. What HSE06 adds to the blank is taken from a blank with eight. No cell was tested for whether bonds still join the silica to the hafnia.", "check_against_measurements": "At this dose the method failed its check. With La, Al and Y, mean shifts from the blank were 0.37 V off, where predicting no shift gives 0.29, though the three came out in the measured order. From the stack with no layer, which wasn't the check's zero, they were 0.20 V off. The measured values were interpolated or scaled from other doses, and the other elements and quantities are unchecked at this one. No measured shift was compared for Ba. Measured with Mg alone, in other stacks: −0.2 V (Ritzenthaler et al., ICICDT 2015) and −0.5 V (Sato et al., VLSI Symposium 2008), both at unknown doses.", "limits": "There is no silicon channel, gate metal or fixed charge, and the layer was put at the interface by hand. The potentials have no explicit long-range electrostatics. PET-MAD's energies favour large dipoles more than r²SCAN's do, so it probably exaggerates differences between layers. The slab's free faces can set its gap. The melt's height is fixed by an assumed volume for each oxide, which the added thickness mostly repeats.", "note": "This is one small glass. Its step scatters from glass to glass by 0.6 to 1.2 V, depending on the layer, so only the mean of many is a prediction. A state's shares are as the DFT code divides it among the atoms, and another division would give other shares.", "zero_of_the_shifts": "The blank only adds HfO₂ to HfO₂, which should shift nothing, yet its vacuum step lies 0.41 ± 0.05 V from that of the stack with no layer, for an unknown cause. So the zero of these shifts is unsure by about that much, and those from the blank were mostly more negative than the measured ones.", "threshold_shift_of_all_cells_V": {"mean": -1.386, "standard_error": 0.094, "cells": 127, "mean_from_the_stack_with_no_layer": -0.976}, "r2SCAN": {"vacuum_step_hafnia_less_silica_eV": -0.736, "slab_gap_eV": 3.791, "highest_filled_state_shares": {"Si": 0.0, "O": 0.94, "Hf": 0.05, "Mg": 0.0, "Ba": 0.0}, "lowest_empty_state_shares": {"Si": 0.12, "O": 0.63, "Hf": 0.03, "Mg": 0.06, "Ba": 0.16}, "threshold_shift_V": -0.693, "largest_force_left_eV_per_angstrom": 0.257, "dopants": {"Ba": {"effective_coordination_number": 5.52, "oxygen_bond_angstrom": 2.723, "share_of_its_oxygens_on_Si": 0.81, "share_of_its_oxygens_on_Hf": 0.27}, "Mg": {"effective_coordination_number": 3.92, "oxygen_bond_angstrom": 2.0, "share_of_its_oxygens_on_Si": 0.68, "share_of_its_oxygens_on_Hf": 0.36}}, "Si_O_Si_bridges": 38, "oxygens_on_one_Si": 21, "O_O_bonds": 0}, "structure_from_the_learned_potentials": {"cell_angstrom": [10.5, 10.5, 30.0], "elements": "Si Si O O O Si O Si Si O O Si O O Si O O O O O O Si O O Si Si Si Si O O O Si O O O O Si O Si O O O O O Si O O O Si O O Si O Si O O Si O O O Si O Si O O O O O Si O Si O O O O Hf O Hf O Hf O O Hf O Hf Hf O O Hf O O O Hf O Hf O Hf O O O Hf O Hf O Hf Hf O Hf O O O O O O O O O O O O Hf O O O O Hf Hf O O Hf O O O Hf Hf Hf O Hf O O Hf O O O Mg Ba Ba O Mg Mg O O Mg O Mg Ba O O O O Ba O O O Mg Ba Ba O", "tags": "011011000100011110110110101111011001110111111100100100111010000011000100212111112222122221121212211111221112212111212121221212121222212221112211111111111111111111111111", "positions_angstrom": [[5.265, 9.789, 6.191], [7.482, 5.824, 9.241], [4.484, 8.401, 15.01], [4.364, 3.748, 6.596], [8.556, 5.211, 10.357], [1.093, 4.902, 12.61], [2.082, 4.79, 7.247], [4.171, 7.804, 8.205], [0.012, 1.104, 6.918], [4.243, 6.788, 11.948], [4.382, 6.175, 7.924], [0.307, 8.926, 5.927], [2.952, 1.602, 7.401], [0.647, 4.201, 13.942], [8.318, 9.402, 13.054], [8.401, 3.244, 17.156], [3.03, 8.141, 17.314], [5.263, 8.869, 7.569], [9.203, 2.557, 10.302], [0.426, 7.525, 15.189], [6.665, 4.502, 8.717], [3.303, 7.978, 11.024], [1.798, 2.931, 9.133], [0.81, 10.486, 6.03], [0.115, 0.646, 17.757], [8.231, 9.89, 6.164], [4.167, 9.1, 16.445], [7.586, 7.014, 14.585], [2.49, 6.55, 10.422], [3.994, 9.367, 11.832], [0.596, 0.721, 8.416], [3.503, 5.443, 11.1], [7.086, 1.192, 15.847], [3.448, 6.298, 5.556], [4.139, 8.991, 5.265], [7.198, 8.974, 11.985], [2.694, 10.369, 11.467], [6.409, 2.744, 10.912], [2.056, 1.378, 8.734], [4.153, 8.298, 9.698], [9.386, 8.352, 9.708], [1.821, 1.958, 20.685], [6.369, 6.609, 13.603], [0.762, 6.573, 12.629], [9.697, 4.054, 10.129], [2.439, 0.803, 12.698], [1.498, 8.148, 5.136], [10.365, 4.466, 8.723], [8.502, 1.914, 16.21], [6.758, 9.815, 5.505], [2.825, 8.132, 7.346], [5.75, 3.524, 9.694], [8.307, 6.558, 8.016], [2.994, 7.885, 5.739], [7.826, 8.705, 14.526], [2.735, 0.592, 9.986], [10.301, 7.312, 13.761], [8.932, 0.849, 6.555], [8.404, 0.479, 12.951], [9.318, 9.075, 5.238], [3.603, 5.219, 6.816], [0.397, 2.699, 6.808], [4.455, 2.186, 7.203], [5.073, 0.924, 6.366], [4.469, 4.48, 10.27], [0.205, 4.364, 11.378], [5.297, 2.321, 8.602], [10.45, 8.149, 7.345], [1.056, 3.74, 7.916], [6.513, 6.821, 9.973], [9.045, 8.014, 8.175], [8.076, 9.159, 7.597], [2.091, 5.701, 24.804], [5.809, 9.712, 21.212], [9.087, 5.701, 24.801], [9.051, 8.609, 19.448], [9.218, 7.06, 20.77], [3.709, 5.795, 20.754], [7.054, 7.447, 19.422], [7.268, 0.886, 20.745], [9.08, 2.891, 24.86], [2.086, 0.45, 24.81], [0.338, 1.742, 24.438], [0.342, 0.489, 22.855], [8.861, 3.351, 19.244], [9.093, 9.58, 23.341], [9.092, 0.452, 24.812], [0.337, 3.215, 23.052], [3.839, 6.99, 24.437], [0.407, 2.141, 18.334], [4.244, 7.54, 19.848], [5.588, 8.14, 24.864], [7.478, 5.858, 20.741], [5.584, 0.45, 24.797], [2.402, 8.513, 19.622], [7.347, 0.483, 22.854], [2.09, 4.328, 23.333], [9.015, 4.531, 21.167], [2.348, 3.895, 17.075], [2.057, 4.526, 21.18], [3.317, 5.744, 16.968], [7.609, 6.419, 16.037], [9.084, 4.326, 23.335], [7.325, 5.737, 22.855], [0.438, 5.974, 20.616], [3.75, 1.106, 20.699], [9.041, 8.511, 17.47], [5.582, 4.33, 23.337], [2.091, 2.892, 24.861], [7.414, 10.033, 19.118], [2.089, 8.143, 24.863], [0.123, 10.175, 19.09], [1.995, 9.838, 21.132], [5.527, 1.764, 21.162], [7.343, 8.461, 23.052], [9.196, 1.908, 20.731], [5.584, 5.698, 24.815], [9.111, 9.822, 21.198], [3.827, 0.481, 22.849], [0.139, 4.625, 19.104], [5.59, 9.572, 23.334], [5.581, 2.891, 24.861], [2.088, 7.134, 21.082], [3.84, 8.457, 23.044], [3.856, 10.111, 19.306], [3.834, 1.741, 24.431], [1.982, 3.49, 19.079], [3.836, 3.205, 23.036], [5.585, 5.066, 21.081], [7.338, 6.99, 24.439], [0.342, 8.461, 23.042], [0.343, 5.738, 22.85], [7.331, 3.211, 23.042], [0.286, 0.73, 20.858], [0.342, 6.994, 24.433], [2.09, 9.578, 23.335], [3.843, 5.734, 22.853], [5.624, 8.96, 19.392], [0.61, 7.642, 19.013], [1.006, 10.426, 16.666], [7.334, 1.744, 24.433], [9.094, 8.14, 24.864], [5.644, 8.987, 17.291], [3.243, 5.7, 15.063], [0.177, 7.898, 11.006], [1.756, 1.869, 14.948], [5.296, 0.066, 13.86], [1.849, 8.906, 11.143], [4.446, 6.738, 14.08], [7.58, 9.805, 16.947], [2.667, 4.651, 12.225], [5.137, 5.368, 17.363], [6.296, 7.313, 11.735], [3.933, 0.167, 16.108], [0.469, 8.503, 16.864], [5.485, 2.728, 17.485], [3.745, 2.57, 19.264], [9.083, 0.711, 17.198], [9.548, 2.318, 15.075], [2.736, 5.465, 19.014], [10.153, 4.956, 16.207], [7.706, 4.989, 18.963], [9.815, 8.616, 12.826], [7.206, 2.257, 19.279], [6.806, 6.246, 17.732], [7.734, 0.476, 10.014], [8.48, 3.041, 12.815], [8.952, 6.38, 13.851]]}, "structure_after_r2SCAN": {"cell_angstrom": [10.5, 10.5, 30.0], "elements": "Si Si O O O Si O Si Si O O Si O O Si O O O O O O Si O O Si Si Si Si O O O Si O O O O Si O Si O O O O O Si O O O Si O O Si O Si O O Si O O O Si O Si O O O O O Si O Si O O O O Hf O Hf O Hf O O Hf O Hf Hf O O Hf O O O Hf O Hf O Hf O O O Hf O Hf O Hf Hf O Hf O O O O O O O O O O O O Hf O O O O Hf Hf O O Hf O O O Hf Hf Hf O Hf O O Hf O O O Mg Ba Ba O Mg Mg O O Mg O Mg Ba O O O O Ba O O O Mg Ba Ba O", "tags": "011011000100011110110110101111011001110111111100100100111010000011000100212111112222122221121212211111221112212111212121221212121222212221112211111111111111111111111111", "positions_angstrom": [[5.265, 9.789, 6.191], [7.461, 5.844, 9.246], [4.237, 8.653, 14.974], [4.364, 3.748, 6.596], [8.542, 5.241, 10.351], [1.008, 4.87, 12.682], [2.082, 4.79, 7.247], [4.171, 7.804, 8.205], [0.012, 1.104, 6.918], [4.103, 6.775, 11.915], [4.382, 6.175, 7.924], [0.307, 8.926, 5.927], [2.952, 1.602, 7.401], [0.439, 4.04, 13.891], [8.236, 9.488, 12.988], [7.708, 3.626, 17.203], [2.484, 8.392, 17.087], [5.263, 8.869, 7.569], [9.192, 2.603, 10.31], [-0.081, 7.568, 15.303], [6.665, 4.502, 8.717], [3.173, 7.917, 10.988], [1.802, 2.928, 9.132], [0.81, 10.486, 6.03], [-0.582, 0.915, 17.732], [8.231, 9.89, 6.164], [3.56, 9.368, 16.286], [7.368, 7.129, 14.507], [2.368, 6.487, 10.393], [3.855, 9.314, 11.821], [0.596, 0.721, 8.416], [3.396, 5.407, 11.113], [6.334, 1.591, 15.936], [3.448, 6.298, 5.556], [4.139, 8.991, 5.265], [7.11, 9.15, 11.885], [2.564, 10.298, 11.404], [6.34, 2.786, 10.926], [2.056, 1.378, 8.734], [4.088, 8.251, 9.703], [9.359, 8.364, 9.706], [1.009, 2.413, 20.658], [6.12, 6.798, 13.548], [0.632, 6.537, 12.782], [9.696, 4.092, 10.132], [2.243, 0.74, 12.609], [1.498, 8.148, 5.136], [10.365, 4.466, 8.723], [7.769, 2.274, 16.293], [6.758, 9.815, 5.505], [2.825, 8.132, 7.346], [5.705, 3.551, 9.686], [8.307, 6.558, 8.016], [2.994, 7.885, 5.739], [7.712, 8.78, 14.409], [2.729, 0.545, 9.949], [10.056, 7.305, 13.784], [8.932, 0.849, 6.555], [8.532, 0.544, 12.912], [9.318, 9.075, 5.238], [3.603, 5.219, 6.816], [0.397, 2.699, 6.808], [4.455, 2.186, 7.203], [5.073, 0.924, 6.366], [4.387, 4.469, 10.259], [0.208, 4.462, 11.34], [5.297, 2.321, 8.602], [10.45, 8.149, 7.345], [1.056, 3.74, 7.916], [6.486, 6.834, 9.98], [9.045, 8.014, 8.175], [8.076, 9.159, 7.597], [1.177, 6.216, 24.825], [4.771, 10.314, 21.203], [8.172, 6.215, 24.822], [8.106, 9.092, 19.576], [8.339, 7.542, 20.811], [2.81, 6.308, 20.766], [6.126, 8.006, 19.598], [6.358, 1.447, 20.772], [8.166, 3.406, 24.881], [1.171, 0.965, 24.831], [-0.576, 2.257, 24.459], [-0.572, 1.003, 22.876], [7.968, 3.914, 19.257], [8.179, 10.094, 23.362], [8.177, 0.966, 24.833], [-0.577, 3.73, 23.073], [2.925, 7.505, 24.458], [0.009, 2.385, 18.005], [3.261, 8.078, 19.9], [4.674, 8.655, 24.885], [6.542, 6.361, 20.748], [4.67, 0.965, 24.818], [1.387, 9.02, 19.648], [6.432, 0.998, 22.875], [1.175, 4.843, 23.354], [8.136, 5.042, 21.172], [1.696, 4.401, 17.015], [1.166, 5.039, 21.183], [2.72, 6.286, 16.85], [7.338, 6.571, 15.978], [8.17, 4.84, 23.356], [6.41, 6.252, 22.875], [-0.496, 6.335, 20.632], [2.93, 1.532, 20.698], [7.858, 8.82, 17.591], [4.668, 4.845, 23.358], [1.177, 3.407, 24.882], [6.478, 10.572, 19.211], [1.175, 8.657, 24.884], [-0.663, 10.576, 19.161], [1.083, 10.289, 21.191], [4.639, 2.33, 21.218], [6.429, 8.976, 23.073], [8.384, 2.405, 20.627], [4.67, 6.213, 24.836], [8.209, 10.348, 21.231], [2.912, 0.996, 22.87], [-0.63, 4.942, 19.095], [4.675, 10.087, 23.354], [4.667, 3.405, 24.882], [1.092, 7.581, 21.015], [2.926, 8.972, 23.065], [2.865, 10.55, 19.253], [2.92, 2.256, 24.451], [1.298, 3.883, 18.947], [2.922, 3.72, 23.057], [4.687, 5.57, 21.11], [6.424, 7.505, 24.46], [-0.572, 8.976, 23.063], [-0.571, 6.253, 22.87], [6.417, 3.725, 23.063], [-0.547, 1.238, 20.885], [-0.573, 7.509, 24.453], [1.176, 10.093, 23.356], [2.929, 6.249, 22.874], [4.638, 9.456, 19.408], [-0.312, 8.032, 18.898], [0.054, 10.407, 16.669], [6.42, 2.259, 24.454], [8.18, 8.655, 24.885], [4.875, 9.533, 17.334], [2.808, 6.033, 14.951], [0.075, 7.786, 11.032], [0.988, 1.495, 14.75], [4.876, 0.338, 13.82], [1.729, 8.848, 11.057], [4.226, 6.938, 14.11], [6.67, 10.405, 17.192], [2.589, 4.637, 12.279], [4.591, 6.129, 17.212], [6.104, 7.516, 11.67], [3.116, 0.338, 15.77], [-0.753, 8.594, 16.882], [4.754, 3.498, 17.472], [2.989, 2.881, 19.168], [8.331, 1.101, 17.328], [8.816, 2.571, 15.132], [2.247, 5.756, 18.96], [9.77, 4.906, 16.114], [6.874, 5.571, 18.944], [9.694, 8.59, 12.773], [6.3, 2.846, 19.33], [6.338, 6.991, 17.593], [7.811, 0.496, 10.001], [8.247, 3.211, 12.73], [8.687, 6.386, 13.754]]}, "run_times": ["melt and quench of 2 cells with the learned potential PET-MAD, 64 runs (168 atoms): 2,081 to 5,093 s each on 4 vCPUs (AMD EPYC, Intel Xeon).", "r²SCAN relaxation, 127 runs (168 atoms): 87 to 958 s each on 16 vCPUs (AMD EPYC, Intel Xeon).", "HSE06 single point, 4 runs (168 atoms): 447 to 773 s each on 16 vCPUs (AMD EPYC, Intel Xeon)."]}